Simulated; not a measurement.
{"formula": "Cs3Ac3ThSe8", "space_group": "R-3m", "property": "relaxed structure and formation energy", "method": {"name": "r²SCAN+rVV10", "program": "our DFT code", "known_error": "On compounds with a large volume per atom in our tests, it missed measured formation enthalpies by 0.06 eV per atom and volumes by 1.7% on average."}, "notes": ["A learned potential took the relaxation's first steps, and DFT finished it. No distortion of lower symmetry was looked for, except any that an order of spins or orbitals brings, so the crystal may be unstable against one.", "The values with spin–orbit coupling rest on a further run, with no atom moved. All the others leave it out. In our tests on ThN and ThTe, the coupling raised the formation energy by 0.01 eV per atom in our DFT code, but by 0.06 and 0.03 in VASP.", "The hull is built from a list of measured and predicted phases of these elements, in the same method. Most of those were relaxed by a learned potential and then loosely by DFT, which in a few left the potential's cell as it was.", "In our tests the cohesive energies of Th to Cm missed by up to 1 eV per atom.", "A label such as Se1 counts that element's sites, in the structure's order.", "The formation energy is relative to bcc Cs, fcc Ac, fcc Th and trigonal Se.", "Our list of phases has no other structure of this formula, so none was compared.", "The gap in r²SCAN+rVV10 is typically 20 to 30% too narrow, by our tests."], "structure": {"cell": {"a": 9.047, "c": 25.312}, "sites": [["Cs", "9d", 0.5, 0, 0.5], ["Ac", "9e", 0.5, 0, 0], ["Th", "3a", 0, 0, 0], ["Se", "6c", 0, 0, 0.2673], ["Se", "18h", 0.1574, 0.8426, 0.063]], "relaxed_in": "r²SCAN+rVV10", "before_relaxation": {"source": "a calculated one from the Alexandria database", "space_group": "R-3m", "cell": {"a": 9.13, "c": 25.615}, "sites": [["Cs", "9d", 0.5, 0, 0.5], ["Ac", "9e", 0.5, 0, 0], ["Th", "3a", 0, 0, 0], ["Se", "6c", 0, 0, 0.2682], ["Se", "18h", 0.1574, 0.8426, 0.0619]]}}, "values": {"formation_energy_eV_per_atom": -2.072, "energy_above_hull_meV_per_atom": 33, "cohesive_energy_eV_per_atom": 4.86, "band_gap_eV": 2.68, "gap_is_direct": false, "least_direct_gap_eV": 2.74, "density_g_per_cm3": 5.4, "volume_Å3_per_atom": 39.87, "magnetic_order": "none", "formation_energy_with_spin_orbit_eV_per_atom": -2.07, "band_gap_with_spin_orbit_eV": 2.59, "least_direct_gap_with_spin_orbit_eV": 2.59, "dimensions_of_bonding": 3, "is_polar": false, "nearest_neighbours_Å": {"Th–Se": 2.94, "Ac–Se": 3.1, "Cs–Se": 3.65}, "neighbours": {"Cs": "6 Se at 3.65 Å", "Ac": "6 Se (2 at 3.10 and 4 at 3.12 Å) [AcSe₆ octahedron, angles 80 to 100°]", "Th": "6 Se at 2.94 Å [ThSe₆ octahedron, angles 87 to 93°]", "Se1": "3 Ac at 3.10 Å and 3 Cs at 3.65 Å", "Se2": "1 Th at 2.94 Å, 2 Ac at 3.12 Å and 2 Cs at 3.65 Å"}, "lowest_mixture_of_other_formulas": [{"formula": "CsAcSe2", "space_group": "R-3m", "share_of_atoms": 0.533, "formation_energy_eV_per_atom": -2.103, "structure_is_from": "Alexandria"}, {"formula": "Ac2ThSe5", "space_group": "Pnma", "share_of_atoms": 0.267, "formation_energy_eV_per_atom": -2.323, "structure_is_by_analogy": true}, {"formula": "Cs2ThSe3", "space_group": "C2/m", "share_of_atoms": 0.2, "formation_energy_eV_per_atom": -1.822, "structure_is_from": "Alexandria"}], "energy_above_that_mixture_meV_per_atom": 33}, "notes_on_the_results": {"notes": ["Through its 6 Se, Ac shares edges with 4 Ac and 2 Th. Through its 6 Se, Th shares edges with 6 Ac. That count leaves out Cs.", "Actinium and thorium have no stable isotopes, so this crystal is radioactive.", "No moments survive from a start with parallel spins.", "The band gap is indirect, from the zone-boundary point k = (0, 0.5, 1) to Γ. The least direct gap lies at Γ. Here k is in the reciprocal axes of the conventional cell."]}, "run_times": {"relaxation_and_ground_state": ["The learned potential PET-MAD, first guess at the structure, which DFT may not use (15 atoms): 12 s on 4 vCPUs (AMD EPYC).", "Our DFT code, r²SCAN+rVV10 single point, 2 runs (15 atoms, 16 k-points): 65 s and 2.9 min (spin-polarised) on 4 vCPUs (Intel Xeon).", "Our DFT code, r²SCAN+rVV10 relaxation (15 atoms, 16 k-points, 8 steps): 6.4 min on 4 vCPUs (Intel Xeon).", "Our DFT code, r²SCAN+rVV10 relaxation (15 atoms, 4×4×4 k-mesh, 2 steps): 70 s on 16 vCPUs (Intel Xeon).", "Our DFT code, r²SCAN+rVV10 single point with band energies (15 atoms, 16 k-points, bands at 26 k-points): 37 s on 16 vCPUs (Intel Xeon).", "Our DFT code, r²SCAN+rVV10 single point with band energies (15 atoms, 16 k-points, bands at 8 k-points): 73 s on 4 vCPUs (Intel Xeon).", "Our DFT code, r²SCAN+rVV10+SOC single point with band energies (15 atoms, 16 k-points, bands at 9 k-points): 3.1 min on 16 vCPUs (Intel Xeon).", "Together these used 2.1 vCPU-hours."]}}